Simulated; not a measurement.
{"formula": "Ag2Ga", "space_group": "P-62m", "property": "Bader charges", "method": {"name": "r²SCAN, with Bader's analysis of the density", "program": "our DFT code", "known_error": "In our tests on over 100 crystals, our DFT code's and VASP's mean charges of an element differed by 0.01 e in the median, and by about 0.3 e at most, in perchlorates, where our DFT code's match a calculation with all the electrons."}, "notes": ["A Bader charge is not an oxidation state: in a salt it's usually smaller, and in an alloy it also counts how the atoms share the space.", "Our own script averages the atoms' charges, and gives any maximum of the density on a bond between two like atoms of a non-metal or metalloid to those atoms.", "Electrons between the atoms, as in an electride, count as an atom's unless the density has a maximum there."], "caution": "The crystal's structure or ground state is in some doubt; see the notes after the results.", "values": {"mean_charges_e": {"Ag": -0.1, "Ga": 0.21}, "mean_basin_volumes_Å3": {"Ag": 17.5, "Ga": 15.3}}, "structure": {"cell": {"a": 7.752, "c": 2.899}, "sites": [["Ag", "3f", 0.3634, 0, 0], ["Ag", "3g", 0.6962, 0, 0.5], ["Ga", "1a", 0, 0, 0], ["Ga", "2d", "1/3", "2/3", 0.5]], "relaxed_in": "r²SCAN", "starting_structure": "a calculated one from the Materials Project"}, "ground_state": {"method": "r²SCAN", "program": "our DFT code", "energy_above_hull_meV_per_atom": 1, "magnetic_order": "none"}, "notes_on_the_results": {"notes": ["The remaining notes are on the crystal's structure and ground state.", "Only estimates put some other structures of this formula higher, so one may still be lower. They rest partly on a stored DFT result in VASP's r²SCAN, shifted by a fit to the scale of our DFT code's r²SCAN, and partly on a structure that a learned potential relaxed, and DFT didn't."]}, "run_times": {"this_property": ["Our DFT code, r²SCAN single point with Bader charges (9 atoms, 833 k-points): 20 s on 4 vCPUs (AMD EPYC)."]}}